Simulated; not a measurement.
{"formula": "Ag4Zn2In", "space_group": "P1", "property": "Bader charges", "method": {"name": "r²SCAN, with Bader's analysis of the density", "program": "our DFT code", "known_error": "In our tests on over 100 crystals, our DFT code's and VASP's mean charges of an element differed by 0.01 e in the median, and by about 0.3 e at most, in perchlorates, where our DFT code's match a calculation with all the electrons."}, "notes": ["Sites are numbered by element in the order of the structure's list, and are given only where an element's atoms differ by 0.05 e or more.", "A Bader charge is not an oxidation state: in a salt it's usually smaller, and in an alloy it also counts how the atoms share the space.", "Our own script averages the atoms' charges, and gives any maximum of the density on a bond between two like atoms of a non-metal or metalloid to those atoms.", "Electrons between the atoms, as in an electride, count as an atom's unless the density has a maximum there."], "structure": {"cell": {"a": 5.496, "b": 6.849, "c": 7.491, "alpha": 65.32, "beta": 70.13, "gamma": 76.03}, "sites": [["Ag", "1a", 0, 0, 0], ["Ag", "1a", 0.0306, 0.178, 0.269], ["Ag", "1a", 0.1234, 0.5781, 0.2892], ["Ag", "1a", 0.2773, 0.1274, 0.5737], ["Ag", "1a", 0.4682, 0.898, 0.1268], ["Ag", "1a", 0.5954, 0.4804, 0.4168], ["Ag", "1a", 0.8443, 0.4415, 0.712], ["Ag", "1a", 0.9053, 0.6195, 0.9728], ["Zn", "1a", 0.1872, 0.7556, 0.5442], ["Zn", "1a", 0.2996, 0.347, 0.8283], ["Zn", "1a", 0.4069, 0.7127, 0.8503], ["Zn", "1a", 0.7063, 0.8429, 0.4286], ["In", "1a", 0.5539, 0.2945, 0.1388], ["In", "1a", 0.7413, 0.0472, 0.6974]], "relaxed_in": "r²SCAN", "starting_structure": "a calculated one from the Alexandria database"}, "values": {"mean_charges_e": {"Ag": -0.18, "Zn": 0.19, "In": 0.34}, "charges_of_unlike_sites_e": {"Ag1": -0.15, "Ag2": -0.2, "Ag3": -0.12, "Ag4": -0.22, "Ag5": -0.17, "Ag6": -0.17, "Ag7": -0.22, "Ag8": -0.18}, "mean_basin_volumes_Å3": {"Ag": 18.0, "Zn": 14.5, "In": 18.6}}, "ground_state": {"method": "r²SCAN", "program": "our DFT code", "energy_above_hull_meV_per_atom": 35, "magnetic_order": "none"}, "run_times": {"this_property": ["Our DFT code, r²SCAN single point with Bader charges (14 atoms, 420 k-points): 86 s on 16 vCPUs (Intel Xeon)."]}}